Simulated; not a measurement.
{"material": "amorphous SiO₂/largely crystalline HfO₂ with an oxide layer of 75% Ti and 25% V", "family": "dipole layers between amorphous silica and largely crystalline hafnia", "design": {"dopant": "V", "codopant": "Ti", "share": 75}, "added_cations_1e14_per_cm2": {"Ti": 5.44, "V": 1.81}, "method": "Learned potentials made this structure. NEP89 quenched the two films, and PET-MAD relaxed them, and then, with every mass set to 25 u, melted the middle of the stack at 5000 K, held it at 3200 K for 4.5 ps, cooled it to 1400 K in 9 ps and then to 100 K, and relaxed it. r²SCAN at 500 eV (PAW, Γ point, dipole correction) then relaxed it for up to 12 steps, towards 0.12 eV/Å. Atoms tagged 0 stayed where the potentials put them, and those tagged 2 moved as one body. The undoped stacks' and crystalline oxides' values were calculated beforehand in the DFT code, with the same PAW files. A threshold shift is the vacuum step of a blank, which is the same stack with a layer of HfO₂, less this stack's.", "check_against_measurements": "This method missed its check: for six elements, differences between mean shifts were 0.32 V off, where 0.25 was allowed and predicting no change gives 0.44. That supports a large change's direction, and not its size. The other quantities are unchecked. Measured with Ti alone, in other stacks: about +0.25 V for 1 nm of its oxide (Maeng et al., Applied Physics Letters 96, 082905, 2010). No measured shift was compared for V.", "limits": "There is no silicon channel, gate metal or fixed charge, and the layer was put at the interface by hand. The potentials have no explicit long-range electrostatics. PET-MAD's energies favour large dipoles more than r²SCAN's do, so it probably exaggerates differences between layers. The slab's free faces can set its gap. The melt's height is fixed by an assumed volume for each oxide, which the added thickness mostly repeats.", "note": "This is one small glass. Its step scatters from glass to glass by 0.6 to 1.2 V, depending on the layer, so only the mean of many is a prediction. A state's shares are as the DFT code divides it among the atoms, and another division would give other shares.", "zero_of_the_shifts": "The blank only adds HfO₂ to HfO₂, which should shift nothing, yet its vacuum step lies 0.26 ± 0.05 V from that of the stack with no layer, for an unknown cause. So the zero of these shifts is unsure by about that much, and those from the blank were mostly more negative than the measured ones. This layer's mean shift is negative from the blank and positive from the stack with no layer, so the calculation doesn't show which way it moves a threshold.", "threshold_shift_of_all_cells_V": {"mean": -0.18, "standard_error": 0.066, "cells": 126, "mean_from_the_stack_with_no_layer": 0.095}, "r2SCAN": {"vacuum_step_hafnia_less_silica_eV": -0.723, "slab_gap_eV": 2.287, "highest_filled_state_shares": {"O": 0.95, "Si": 0.0, "Hf": 0.04, "Ti": 0.01, "V": 0.0}, "lowest_empty_state_shares": {"O": 0.25, "Si": 0.0, "Hf": 0.02, "Ti": 0.07, "V": 0.66}, "threshold_shift_V": -0.952, "largest_force_left_eV_per_angstrom": 0.12, "dopants": {"Ti": {"effective_coordination_number": 4.19, "oxygen_bond_angstrom": 1.862, "share_of_its_oxygens_on_Si": 0.22, "share_of_its_oxygens_on_Hf": 0.65}, "V": {"effective_coordination_number": 3.89, "oxygen_bond_angstrom": 1.741, "share_of_its_oxygens_on_Si": 0.11, "share_of_its_oxygens_on_Hf": 0.78}}, "Si_O_Si_bridges": 42, "oxygens_on_one_Si": 11, "O_O_bonds": 0}, "structure_from_the_learned_potentials": {"cell_angstrom": [10.5, 10.5, 29.0], "elements": "O O O Si O O O Si Si Si O O O O Si O O O O O O O O O O Si Si O O O Si Si O Si O O Si O O O Si Si Si O Si O O Si O O O O O O O O Si O Si O O Si Si O Si O Si Si O Si O O O Hf O O Hf O O Hf O O O Hf O O Hf Hf Hf O O Hf Hf O O O Hf Hf O O O O O O O Hf O Hf Hf Hf O O O O O O O Hf O O Hf O O Hf O Hf O O O Hf Hf O Hf O O O O O O O O Hf Hf O O O Ti O O O O O O O O Ti Ti V O O O O O Ti Ti V O Ti O", "tags": "1001110110101101100000101001101011100010000010100111001000101100001101112212211111121222211122112122221221111212122211112211211111112121122221211111111111111111111111111", "positions_angstrom": [[6.328, 9.481, 12.61], [8.244, 7.063, 5.037], [1.873, 1.411, 6.856], [3.186, 4.01, 11.899], [3.22, 3.871, 10.276], [2.244, 6.348, 10.074], [1.326, 9.439, 7.125], [7.132, 6.357, 10.711], [9.822, 2.62, 9.477], [7.905, 9.722, 8.332], [8.919, 10.368, 11.717], [9.821, 8.393, 6.315], [10.473, 9.06, 13.376], [1.594, 0.224, 15.369], [4.308, 3.884, 6.245], [2.305, 0.533, 11.633], [6.711, 1.46, 11.666], [9.495, 9.501, 8.662], [7.973, 9.884, 5.122], [5.726, 4.216, 5.522], [7.394, 2.097, 5.389], [3.8, 10.243, 7.35], [0.171, 1.243, 12.969], [7.485, 3.846, 7.439], [7.46, 5.966, 9.183], [7.238, 3.66, 5.826], [0.405, 1.994, 6.606], [0.495, 2.262, 10.515], [7.353, 3.663, 13.331], [1.698, 5.361, 7.592], [5.94, 9.163, 11.089], [2.68, 9.256, 7.973], [0.983, 3.247, 15.87], [2.946, 9.703, 10.972], [8.52, 1.756, 9.874], [7.784, 0.582, 7.452], [1.443, 4.853, 6.062], [3.001, 4.612, 5.551], [4.536, 3.32, 12.502], [8.394, 4.509, 5.047], [8.338, 4.94, 8.296], [3.43, 1.327, 7.246], [1.965, 6.646, 8.531], [0.536, 7.417, 8.588], [5.712, 10.162, 14.043], [4.382, 4.26, 7.849], [9.335, 4.169, 9.354], [0.031, 8.687, 7.718], [7.431, 8.528, 7.294], [2.294, 9.637, 9.494], [6.131, 7.646, 10.631], [4.558, 9.845, 10.697], [0.649, 3.451, 5.969], [0.347, 5.81, 5.258], [7.129, 9.969, 9.89], [4.195, 2.248, 6.158], [9.213, 5.822, 5.573], [9.158, 5.789, 7.2], [7.883, 0.737, 10.899], [9.852, 1.128, 5.725], [3.153, 5.573, 12.302], [1.249, 1.757, 11.884], [8.248, 0.815, 5.898], [3.086, 7.684, 7.913], [8.273, 8.459, 5.878], [10.147, 2.132, 8.001], [2.194, 6.749, 11.66], [4.308, 3.353, 9.203], [3.798, 1.894, 8.718], [9.708, 10.428, 13.157], [0.826, 6.647, 12.455], [2.758, 8.295, 11.75], [9.253, 1.086, 21.687], [5.33, 9.923, 22.388], [6.346, 9.4, 15.346], [4.056, 2.78, 23.586], [5.529, 6.244, 22.075], [7.904, 9.61, 19.88], [9.56, 7.968, 21.236], [2.606, 4.516, 19.975], [9.932, 5.953, 19.749], [3.378, 4.435, 16.213], [6.439, 4.132, 18.809], [2.949, 7.806, 23.332], [9.616, 3.796, 17.963], [1.161, 4.456, 21.892], [5.423, 2.71, 22.045], [7.883, 1.044, 23.223], [0.491, 6.452, 21.875], [4.119, 9.836, 13.966], [7.213, 0.46, 17.448], [6.181, 2.07, 18.406], [2.709, 4.459, 23.195], [3.51, 9.761, 23.78], [5.006, 2.259, 20.038], [9.064, 3.898, 21.361], [0.09, 2.654, 22.152], [3.197, 1.246, 19.517], [6.128, 8.192, 22.877], [6.978, 6.031, 23.573], [3.915, 4.363, 21.55], [6.443, 4.429, 21.668], [8.897, 7.929, 15.319], [8.843, 9.564, 23.186], [1.254, 8.401, 22.422], [8.295, 9.686, 16.061], [9.808, 0.237, 17.094], [7.509, 6.614, 16.28], [8.401, 4.38, 19.409], [8.104, 7.665, 22.747], [3.922, 9.107, 16.621], [9.252, 2.713, 23.705], [1.889, 7.832, 14.957], [1.578, 2.789, 23.757], [1.679, 6.215, 23.636], [1.233, 0.797, 22.217], [4.731, 0.602, 18.14], [8.325, 7.696, 19.378], [8.669, 0.197, 14.357], [1.5, 4.775, 18.182], [10.34, 9.894, 21.624], [3.982, 7.833, 21.674], [9.867, 8.11, 18.169], [4.983, 4.858, 17.604], [6.266, 0.1, 23.963], [0.137, 7.272, 14.232], [0.121, 10.446, 19.785], [1.812, 1.717, 17.642], [7.226, 6.896, 20.996], [3.264, 7.9, 19.506], [7.244, 2.631, 15.115], [7.915, 4.585, 15.893], [8.015, 4.357, 23.07], [9.433, 5.454, 13.842], [6.546, 0.982, 21.659], [2.046, 6.44, 20.54], [7.931, 6.041, 18.206], [6.776, 2.796, 23.553], [9.408, 6.089, 23.083], [3.932, 0.984, 21.709], [4.134, 6.072, 23.594], [8.93, 0.487, 18.982], [2.808, 1.18, 23.356], [8.034, 2.238, 19.321], [1.899, 2.609, 20.373], [7.309, 8.386, 17.452], [5.498, 9.471, 17.512], [6.081, 1.218, 14.283], [8.365, 6.622, 11.73], [9.175, 2.397, 15.642], [5.138, 8.471, 18.942], [3.55, 3.307, 18.408], [1.95, 7.478, 18.074], [6.988, 6.392, 14.126], [5.9, 2.979, 16.593], [0.39, 6.64, 18.064], [6.135, 3.238, 11.76], [2.235, 3.635, 17.116], [2.858, 9.819, 19.807], [1.973, 3.088, 12.453], [4.102, 5.819, 19.139], [5.606, 6.315, 16.508], [5.726, 3.254, 9.954], [9.688, 4.168, 16.241], [2.844, 9.33, 15.214], [7.913, 5.488, 13.134], [6.516, 5.122, 11.556], [0.604, 1.35, 16.304], [10.401, 5.986, 16.309]]}, "structure_after_r2SCAN": {"cell_angstrom": [10.5, 10.5, 29.0], "elements": "O O O Si O O O Si Si Si O O O O Si O O O O O O O O O O Si Si O O O Si Si O Si O O Si O O O Si Si Si O Si O O Si O O O O O O O O Si O Si O O Si Si O Si O Si Si O Si O O O Hf O O Hf O O Hf O O O Hf O O Hf Hf Hf O O Hf Hf O O O Hf Hf O O O O O O O Hf O Hf Hf Hf O O O O O O O Hf O O Hf O O Hf O Hf O O O Hf Hf O Hf O O O O O O O O Hf Hf O O O Ti O O O O O O O O Ti Ti V O O O O O Ti Ti V O Ti O", "tags": "1001110110101101100000101001101011100010000010100111001000101100001101112212211111121222211122112122221221111212122211112211211111112121122221211111111111111111111111111", "positions_angstrom": [[6.438, 9.488, 12.541], [8.244, 7.063, 5.037], [1.873, 1.411, 6.856], [3.287, 4.048, 11.904], [3.303, 3.889, 10.285], [2.313, 6.349, 10.051], [1.326, 9.439, 7.125], [7.096, 6.381, 10.631], [9.867, 2.651, 9.476], [7.905, 9.722, 8.332], [9.022, 10.342, 11.654], [9.821, 8.393, 6.315], [10.647, 9.067, 13.287], [1.762, 0.151, 15.269], [4.308, 3.884, 6.245], [2.411, 0.612, 11.581], [6.785, 1.461, 11.641], [9.495, 9.501, 8.662], [7.973, 9.884, 5.122], [5.726, 4.216, 5.522], [7.394, 2.097, 5.389], [3.8, 10.243, 7.35], [0.263, 1.262, 12.9], [7.485, 3.846, 7.439], [7.412, 5.975, 9.108], [7.238, 3.66, 5.826], [0.405, 1.994, 6.606], [0.58, 2.34, 10.482], [7.524, 3.681, 13.161], [1.698, 5.361, 7.592], [5.974, 9.19, 11.044], [2.68, 9.256, 7.973], [1.191, 3.174, 15.736], [3.012, 9.753, 10.944], [8.59, 1.769, 9.891], [7.784, 0.582, 7.452], [1.443, 4.853, 6.062], [3.001, 4.612, 5.551], [4.634, 3.344, 12.501], [8.394, 4.509, 5.047], [8.338, 4.94, 8.296], [3.43, 1.327, 7.246], [1.965, 6.646, 8.531], [0.536, 7.417, 8.588], [5.861, 10.173, 13.988], [4.382, 4.26, 7.849], [9.342, 4.191, 9.355], [0.031, 8.687, 7.718], [7.431, 8.528, 7.294], [2.31, 9.657, 9.489], [6.102, 7.674, 10.56], [4.615, 9.912, 10.649], [0.649, 3.451, 5.969], [0.347, 5.81, 5.258], [7.169, 9.978, 9.879], [4.195, 2.248, 6.158], [9.213, 5.822, 5.573], [9.158, 5.789, 7.2], [7.958, 0.73, 10.892], [9.852, 1.128, 5.725], [3.282, 5.619, 12.277], [1.341, 1.821, 11.843], [8.248, 0.815, 5.898], [3.086, 7.684, 7.913], [8.273, 8.459, 5.878], [10.147, 2.132, 8.001], [2.314, 6.78, 11.623], [4.354, 3.341, 9.196], [3.798, 1.894, 8.718], [9.846, 10.414, 13.074], [0.926, 6.652, 12.367], [2.863, 8.332, 11.707], [9.504, 1.004, 21.523], [5.58, 9.841, 22.224], [6.52, 9.407, 15.272], [4.307, 2.698, 23.421], [5.78, 6.162, 21.911], [8.152, 9.547, 19.772], [9.808, 7.891, 21.069], [2.848, 4.452, 19.825], [10.167, 5.891, 19.58], [3.588, 4.384, 16.044], [6.648, 4.104, 18.647], [3.2, 7.724, 23.168], [9.812, 3.764, 17.806], [1.412, 4.374, 21.728], [5.674, 2.628, 21.881], [8.134, 0.962, 23.059], [0.742, 6.371, 21.711], [4.268, 9.854, 13.906], [7.429, 0.407, 17.389], [6.387, 2.037, 18.25], [2.96, 4.377, 23.03], [3.761, 9.679, 23.616], [5.236, 2.196, 19.885], [9.32, 3.829, 21.198], [0.342, 2.572, 21.988], [3.429, 1.167, 19.388], [6.379, 8.11, 22.713], [7.228, 5.949, 23.408], [4.166, 4.282, 21.385], [6.694, 4.347, 21.504], [9.081, 7.919, 15.214], [9.094, 9.483, 23.021], [1.506, 8.319, 22.258], [8.489, 9.678, 15.98], [9.991, 0.236, 17.002], [7.693, 6.597, 16.14], [8.599, 4.341, 19.27], [8.355, 7.583, 22.582], [4.101, 9.013, 16.552], [9.503, 2.631, 23.541], [2.085, 7.783, 14.836], [1.829, 2.707, 23.593], [1.93, 6.133, 23.472], [1.484, 0.716, 22.053], [4.937, 0.561, 17.976], [8.567, 7.64, 19.228], [8.805, 0.172, 14.269], [1.735, 4.696, 18.03], [10.591, 9.812, 21.46], [4.234, 7.752, 21.51], [10.09, 8.043, 17.988], [5.188, 4.819, 17.441], [6.518, 0.018, 23.799], [0.303, 7.266, 14.16], [0.346, 10.371, 19.623], [2.039, 1.684, 17.515], [7.481, 6.798, 20.823], [3.501, 7.83, 19.357], [7.438, 2.652, 14.962], [8.131, 4.583, 15.711], [8.266, 4.275, 22.906], [9.563, 5.486, 13.656], [6.797, 0.9, 21.494], [2.286, 6.37, 20.381], [8.164, 5.998, 18.04], [7.028, 2.714, 23.389], [9.658, 6.008, 22.918], [4.184, 0.902, 21.545], [4.385, 5.99, 23.43], [9.131, 0.467, 18.906], [3.059, 1.098, 23.192], [8.237, 2.228, 19.198], [2.132, 2.537, 20.214], [7.512, 8.348, 17.33], [5.701, 9.417, 17.405], [6.242, 1.226, 14.195], [8.389, 6.655, 11.567], [9.344, 2.382, 15.491], [5.385, 8.434, 18.854], [3.795, 3.245, 18.242], [2.17, 7.404, 17.93], [7.127, 6.416, 14.0], [6.114, 2.964, 16.448], [0.611, 6.572, 17.907], [6.211, 3.246, 11.704], [2.471, 3.567, 16.964], [3.086, 9.741, 19.665], [2.053, 3.144, 12.448], [4.34, 5.768, 18.994], [5.798, 6.306, 16.387], [5.793, 3.218, 9.894], [9.9, 4.13, 16.09], [3.026, 9.273, 15.153], [8.037, 5.519, 12.985], [6.496, 5.155, 11.486], [0.809, 1.304, 16.208], [10.651, 5.934, 16.114]]}, "run_times": ["melt and quench of 2 cells with the learned potential PET-MAD, 64 runs (169 atoms): 1,965 to 6,290 s each on 4 vCPUs (AMD EPYC, Intel Xeon).", "r²SCAN relaxation, 128 runs (169 atoms): 113 to 1,026 s each on 16 vCPUs (AMD EPYC, Intel Xeon).", "HSE06 single point, 4 runs (169 atoms): 698 to 1,092 s each on 16 vCPUs (AMD EPYC, Intel Xeon)."]}